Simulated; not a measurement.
{"formula": "InSiSe3", "space_group": "P-31m", "property": "point defect", "of": {"defect": "interstitial H"}, "method": {"name": "r²SCAN+rVV10 supercell at one k-point, searched from several starting structures in PBEsol, corrected for its size, and set against HSE06's band edges", "program": "VASP 6.6.1, with our DFT code for the band edges and the permittivity, and pydefect 0.10.1 for the correction", "known_error": "Hydrogen's levels were 0.07 eV from measured ones on average in eight semiconductors; formation energies were 0.5 eV off for Schottky and Frenkel pairs, nearly all in halides, and a like calculation of neutral oxygen vacancies was 0.8 eV off."}, "notes": ["Charges from +1 to −1 were calculated, in a supercell of 60 atoms whose images lie 11.3 Å apart. There, at one mean-value k-point, away from Γ, VASP relaxed twelve defect structures with PBEsol, and then, with r²SCAN+rVV10, the best at each charge that the defect held. A relaxation stops, often at its first step in the second functional, once it is predicted to gain under 4 meV more in the first or 8 meV in the second, and that gain is counted. One that runs out of steps may have up to 50 meV left. The size correction (after Kumagai and Oba) uses a static permittivity of 6.4 to 16.7 by axis.", "H₂ is taken as no richer than at 1000 K and 1 bar, and all else is at 0 K.", "Only its likeliest places were calculated, so a lower one may have been missed. Only the nearest neighbours are listed, so longer bonds may be left out.", "The remaining notes are on the crystal's structure and ground state.", "The gap in r²SCAN+rVV10 is typically 20 to 30% too narrow, by our tests."], "values": {"host_band_gap_eV": 1.64, "stable_charges": [1, -1], "transition_levels": [{"charges": "+1/-1", "above_valence_band_eV": 1.36, "below_conduction_band_eV": 0.27}], "formation_energy_with_fermi_level_at_valence_band_top_eV": {"+1": 0.31, "-1": 3.04}, "formation_energy_with_fermi_level_in_mid_gap_eV": 1.13, "growth_for_these_energies": {"favours_the_defect": "most", "chemical_potentials_from_elements_at_0_K_eV": {"H": -0.71}, "in_equilibrium_with": ["H₂ gas at 1000 K and 1 bar"]}}, "structure": {"cell": {"a": 6.519, "c": 6.788}, "sites": [["In", "2c", "1/3", "2/3", 0], ["Si", "2e", 0, 0, 0.1677], ["Se", "6k", 0.3362, 0, 0.2608]], "relaxed_in": "r²SCAN+rVV10", "starting_structure": "a calculated one, made by putting other elements into a structure from the Materials Project or the Crystallography Open Database and relaxing it with the learned potential PET-OMat"}, "ground_state": {"method": "r²SCAN+rVV10", "program": "our DFT code", "energy_above_hull_meV_per_atom": 0, "magnetic_order": "none"}, "notes_on_the_results": {"notes": ["Aligned by the mean electrostatic potential, HSE06's valence-band top lies 0.25 eV below r²SCAN+rVV10's, and its conduction-band bottom 0.14 eV above r²SCAN+rVV10's, whose gap is 1.25 eV with the supercell's settings. Unless it is said below, a deep level stays put while those edges move, so its depth changes by that edge's shift.", "The level (+1/−1) takes more than one electron at once (negative U), and there the charge 0 lies 0.26 eV higher by a hydrogen-like estimate.", "At a charge of +1, it has 1 Se at 1.55 Å. At a charge of −1, it has 2 Si at 1.74 to 1.78 Å."]}, "run_times": {"this_property": ["Our DFT code, r²SCAN single point, 2 runs (10 atoms): 7 s (4×4×4 k-mesh) and 15 s (192 k-points) on 4 vCPUs (Intel Xeon).", "Our DFT code, r²SCAN single point with band energies, 4 runs (10 atoms): from 7 s (4×4×4 k-mesh, bands at 15 k-points) to 13 s (4×4×4 k-mesh, bands at 55 k-points) on 4 vCPUs, summing to 40 s.", "Our DFT code, HSE06 single point with band energies (10 atoms, 4×4×4 k-mesh, bands at 3 k-points): 64 s on 16 vCPUs (AMD EPYC).", "Our DFT code, r²SCAN DFPT Γ-point phonons, permittivity and Born charges with their ground state (10 atoms, 4×4×4 k-mesh, 6×6×6 k-mesh for the density and further k-points of its own for the field's response): 80 s on 16 vCPUs (AMD EPYC).", "pydefect, finite-size charge corrections, 14 runs: 2 to 4 s each on 4 vCPUs (AMD EPYC), summing to 36 s.", "Its runs, timed or not, include those on the perfect crystal, and any on an element, but not those behind its hull of competing phases."]}}